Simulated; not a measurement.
{"formula": "Li2TiGeO5", "space_group": "P4/nmm", "property": "dielectric response", "method": {"name": "r²SCAN perturbation theory, at 0 K", "program": "dft", "known_error": "In our tests against measurements, in r²SCAN, electronic permittivities under 5, in transition metals' compounds, were typically 10% off (4 crystals)."}, "notes": ["The indices and the reflectance, at normal incidence, hold well below the gap and above the vibrations, and the polarisability is by Clausius and Mossotti's relation. A single permittivity is a mean over directions, and the single index and the reflectance follow from the mean electronic permittivity. The principal indices are listed lowest first, and the birefringence is their spread.", "Tensors have x along a and y in the plane of a and b, and a Born tensor is that of the atom at its site's listed position, with a row for each direction of the field. An element's sites are numbered in the structure's order.", "The listed frequencies are harmonic, at Γ and transverse, with each degenerate set given once, and a negative one is imaginary. Stability away from Γ wasn't calculated.", "The remaining notes are on the crystal's structure and ground state.", "In a wide-gap oxide of Ti, V, Nb, Ta, Mo or W, the gap in r²SCAN is typically 0 to 15% below the measured edge of absorption, by our tests."], "values": {"static_permittivity": null, "electronic_permittivity": 3.49, "ionic_permittivity": null, "refractive_index": 1.87, "principal_refractive_indices": [1.814, 1.896, 1.896], "birefringence": 0.083, "reflectance_below_the_gap": 0.092, "electronic_polarisability_Å3_per_formula_unit": 10.5, "static_permittivity_tensor": null, "electronic_permittivity_tensor": [[3.6, 0, 0], [0, 3.6, 0], [0, 0, 3.29]], "born_charges_e": [{"site": "Li", "mean": 1.14, "tensor": [[1.04, 0.07, 0.07], [0.07, 1.04, 0.07], [0.04, 0.04, 1.33]]}, {"site": "Ti", "mean": 4.21, "tensor": [[4.57, 0, 0], [0, 4.57, 0], [0, 0, 3.49]]}, {"site": "Ge", "mean": 3.44, "tensor": [[3.97, 0, 0], [0, 3.97, 0], [0, 0, 2.36]]}, {"site": "O1", "mean": -1.74, "tensor": [[-1.09, 0, 0], [0, -1.09, 0], [0, 0, -3.04]]}, {"site": "O2", "mean": -2.04, "tensor": [[-1.45, 0, 0], [0, -3.32, -0.07], [0, -0.06, -1.37]]}], "infrared_active_frequencies_cm-1": [-65, 198, 239, 288, 295, 328, 365, 416, 468, 505, 511, 738, 826, 863], "permittivity_that_each_adds": null, "other_optical_frequencies_cm-1": [126, 133, 145, 148, 204, 216, 250, 261, 341, 353, 376, 399, 427, 444, 446, 477, 484, 517, 721, 739, 820, 822, 848], "highest_polar_longitudinal_frequency_cm-1": 932}, "structure": {"origin_choice": 2, "cell": {"a": 6.603, "c": 4.432}, "sites": [["Li", "4d", 0, 0, 0], ["Ti", "2c", 0.25, 0.25, 0.3914], ["Ge", "2b", 0.75, 0.25, 0.5], ["O", "2c", 0.25, 0.25, 0.7756], ["O", "8i", 0.25, 0.5367, 0.2662]], "relaxed_in": "r²SCAN", "starting_structure": "a calculated one from the Materials Project"}, "ground_state": {"method": "r²SCAN", "program": "dft", "energy_above_hull_meV_per_atom": 1, "magnetic_order": "none"}, "notes_on_the_results": {"notes": ["The static permittivity is too unsure to count as a result. A vibration at Γ is imaginary, at 65i cm⁻¹, so in r²SCAN the crystal would distort, unless zero-point motion or heat holds it. The ions' response holds only at a minimum. Moving the atoms along the vibration at 65i cm⁻¹ would lower the space group to Aem2 or Pmn2_1, or further, depending on how its components are combined. From the electrons and the real vibrations alone, the static permittivity would be 10.6 in the plane of a and b and 8.96 along c, with a mean of 10.1. That leaves out a polar vibration that came out imaginary or at zero, so a real crystal's value may be far higher for a field along that vibration's dipole.", "The lowest optical vibration's kinetic energy is 59% Li and 40% O, and the highest one's 88% O.", "By site, the lowest vibration's kinetic energy is 59% Li and 37% O1.", "The structure's symmetry forbids piezoelectricity."]}, "run_times": {"this_property": ["r²SCAN DFPT Γ-point phonons, permittivity and Born charges with their ground state (18 atoms, 48 k-points): 4.6 min on 16 vCPUs (Intel Xeon)."]}}